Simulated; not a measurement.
{"formula": "Nd4InSbS9", "space_group": "P4_32_12", "property": "the gap in a hybrid made for molecules, with unscreened exchange at long range", "method": {"name": "a long-range corrected hybrid, starting from the crystal as relaxed in r²SCAN", "program": "dft", "settings": {"hybrid": "LC-wPBE"}, "run_in": "LC-ωPBE", "as_run": ["The DFT code calculated the crystal as relaxed in r²SCAN, with no atom moved, in LC-ωPBE, which has no exact exchange at short range and 100% at long range, on PBE."], "in_general": "CAM-B3LYP (Yanai et al., 2004) and LC-ωPBE (Vydrov and Scuseria, 2006) lack a crystal's screening. Spin–orbit coupling and zero-point motion are left out. Allowing for those, in our tests CAM-B3LYP's gaps were 1 to 3 eV too wide in semiconductors and main-group oxides, and LC-ωPBE's 4 to 5, reaching 5 and 7 with partly filled d shells. CAM-B3LYP was within about 1 eV in alkali halides and alkaline-earth fluorides. The DFT code gives the levels and the moments. Our own scripts find the band edges, taking levels between the k-mesh's points from a like hybrid of shorter range.", "caveats": ["The 4f electrons of Nd are held in the core, so these bands lack their levels, some of which may really lie inside a gap.", "Our PAW files hold the 4f electrons of Nd in the core, as those of a trivalent ion, so its 4f moments and levels are left out unless a method treats that shell by name."]}, "notes": ["The DFT code calculated the crystal as relaxed in r²SCAN, with no atom moved, in LC-ωPBE, which has no exact exchange at short range and 100% at long range, on PBE.", "The 4f electrons of Nd are held in the core, so these bands lack their levels, some of which may really lie inside a gap."], "structure": {"cell": {"a": 10.209, "c": 28.038}, "sites": [["Nd", "8b", -0.0006, 0.2346, 0.3007], ["Nd", "8b", 0.0099, 0.3482, 0.4476], ["Nd", "8b", 0.057, 0.7262, 0.5934], ["Nd", "8b", 0.0599, 0.2748, 0.5892], ["In", "8b", 0.0118, 0.7951, 0.4537], ["Sb", "8b", 0.0093, 0.1368, 0.8065], ["S", "4a", 0.1949, 0.1949, 0], ["S", "4a", 0.8189, 0.8189, 0], ["S", "8b", -0.0017, 0.4968, 0.7821], ["S", "8b", 0.0048, 0.6013, 0.4016], ["S", "8b", 0.0042, 0.9854, 0.398], ["S", "8b", 0.0133, 0.1729, 0.7119], ["S", "8b", 0.0213, 0.812, 0.7], ["S", "8b", 0.1755, 0.7015, 0.8737], ["S", "8b", 0.1881, 0.2984, 0.3721], ["S", "8b", 0.1974, 0.7987, 0.9928]], "relaxed_in": "r²SCAN", "starting_structure": "a measured one from the Crystallography Open Database"}, "values": {"band_gap_by_LC-ωPBE_in_eV": 7.92}, "notes_on_the_results": {"notes": ["Band gap (LC-ωPBE): 7.92 eV, direct, at Γ. r²SCAN's own gap is 2.59 eV, and direct."]}, "run_times": {"this_calculation": ["LC-ωPBE single point (120 atoms, 4 k-points): 79 min on 32 vCPUs (AMD EPYC).", "The DFT code, double-range-separated hybrid single point with band energies (120 atoms, 4 k-points, bands at 1 k-point): 57 min on 32 vCPUs (AMD EPYC).", "Together these used 72 vCPU-hours."]}}